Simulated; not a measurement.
{"formula": "K2TaVO6", "space_group": "P4mm", "property": "refractive index and optical absorption", "method": {"name": "r²SCAN by independent particles, moved to HSE06's gap, without excitons, local fields, phonons or spin–orbit coupling", "program": "dft", "known_error": "In our tests on 54 crystals with direct gaps over 1.2 eV, it missed the refractive index measured below the gap by 3% on average, while Abbe numbers were about a quarter too high, and absorption near the edge was often only half the measured."}, "notes": ["The onsets share the error of HSE06's gap. In our tests on 25 oxides of early transition metals to which it gave 2 to 4 eV, HSE06 missed the measured gap, mostly an edge of absorption, by 0.4 eV on average, and was usually too wide."], "caution": "Some of these results are doubtful; see the notes after them.", "values": {"refractive_index_at_long_wavelengths": 2.27, "electronic_permittivity": 5.13, "refractive_index_at_589_nm": 2.42, "refractive_index_at_589_nm_by_polarisation": {"across c": 2.53, "along c": 2.18}, "birefringence_at_long_wavelengths": 0.221, "birefringence_at_589_nm": 0.344, "abbe_number": null, "onset_of_direct_absorption_at_1_per_μm_eV": 2.96, "onset_above_band_gap_eV": 0.93, "onset_of_direct_absorption_at_10_per_μm_eV": 3.03, "direct_absorption_at_589_nm_per_μm": 0.0088, "efficiency_of_an_ideal_solar_cell_0.5_μm_thick_by_direct_absorption_percent": 5.2}, "structure": {"cell": {"a": 5.431, "c": 4.164}, "sites": [["K", "2c", 0.5, 0, 0], ["Ta", "1a", 0, 0, 0.5099], ["V", "1b", 0.5, 0.5, 0.5414], ["O", "1a", 0, 0, 0.9612], ["O", "1b", 0.5, 0.5, 0.9328], ["O", "4d", 0.2577, 0.2577, 0.4702]], "relaxed_in": "r²SCAN", "starting_structure": "a calculated one from the Alexandria database"}, "ground_state": {"method": "r²SCAN", "program": "dft", "energy_above_hull_meV_per_atom": 70, "magnetic_order": "none"}, "notes_on_the_results": {"notes": ["Every transition is moved up by 1.00 eV, which makes the least direct gap 2.05 eV, as in HSE06. The band gap in HSE06 is 2.03 eV, and without phonons nothing is absorbed between the two.", "The transition across r²SCAN's least direct gap, at Γ, is forbidden or nearly so: its Kane energy 2|p|²/m is under 0.01 eV. The first transition at that point whose mean Kane energy is 1 eV or more lies 0.94 eV higher.", "Direct absorption that is under 1 per μm, but can still matter in a thick piece, begins at the least direct gap of 2.05 eV.", "Some polarisation reaches 1 per μm at 2.96 eV, and at 4.33 eV all of them do, a spread of 1.37 eV. By axis, it is first reached at 2.96 eV across c and 4.33 eV along c.", "Up to 9 eV, the mean ε₂, smoothed by 0.1 eV, has peaks of 3.7 at 4.0 eV, 5.6 at 4.8 eV, 6.2 at 6.4 eV and 5.9 at 7.1 eV.", "Light of 589 nm lies above the direct gap, so the index there is the real part of a complex one, which we haven't tested and which can change fast with the wavelength. The mean index rises by 0.1592 from 656 to 486 nm, for an Abbe number of 8.9, which doesn't count, since the crystal absorbs at or near those wavelengths.", "Sunlight (AM1.5G) offers 13.9 mA/cm² above the band gap of 2.03 eV, of which a film 500 nm thick on a mirror, with no reflection at its front, absorbs 3.3. With only the radiative loss of a perfect absorber with that gap, a film's efficiency would be 5.2%.", "The remaining notes are on the crystal's structure and ground state.", "The crystal's relaxation moved far from the starting structure.", "At its size, the gap in r²SCAN is typically 20 to 40% too narrow, by our tests, and can be under half the real one."]}, "run_times": {"this_property": ["HSE06 single point with band energies (10 atoms, 175 k-points, bands at 1 k-point): 25 s on 16 vCPUs (Intel Xeon).", "r²SCAN single point with independent-particle optics (10 atoms, 175 k-points, 79 bands, k·p interpolation between the k-points): 44 s on 4 vCPUs (Intel Xeon).", "r²SCAN single point with independent-particle optics (10 atoms, 175 k-points, 1 k-point for the optics, 24 empty bands): 17 s on 4 vCPUs (Intel Xeon).", "Together these used 11 vCPU-minutes."]}}